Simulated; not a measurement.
{"formula": "C7H16AgN3O4", "space_group": "P-1", "property": "relaxed structure and formation energy", "method": {"name": "r²SCAN+rVV10", "program": "dft", "known_error": "On molecular and organic crystals with hydrogen in our tests, none with a Hubbard U, it put 14 formation energies 0.1 eV per atom below their measured enthalpies, and made volumes 5% too small, on average. Its competing phases and elements may have used any of our builds. Put on one zero, their energies agreed within 0.13 meV per atom in nine of ten, but about one magnetic run in fifty ended in another state."}, "notes": ["The hull is built from a list of measured and predicted phases of these elements, in the same method. Most of those were relaxed by a learned potential and then loosely by DFT, which in a few left the potential's cell as it was.", "In our tests the cohesive energies of 22 transition metals missed by 0.4 eV per atom on average, and a compound carries its elements' errors in proportion.", "The formation energy leaves out zero-point energy, which matters with so much hydrogen, and in our tests those of compounds rich in N–H bonds lay 0.06 to 0.19 eV per atom below their measured enthalpies.", "The cohesive energy is relative to free atoms, and not to free molecules.", "An organic compound can lie far above the hull and still keep, since its bonds change only over high barriers.", "The groups are judged by their atoms' distances, and leave out bonds to metals.", "A label such as C1 counts that element's sites, in the structure's order.", "The formation energy is relative to fcc Ag, graphite, O₂ molecules, N₂ molecules and H₂ molecules.", "Our list of phases has no other structure of this formula, so none was compared.", "r²SCAN+rVV10 puts Cu's and Ag's filled d levels too high, so such a compound's gap is typically 0.6 to 1.1 eV too narrow, and can close."], "structure": {"cell": {"a": 7.242, "b": 8.474, "c": 8.77, "alpha": 110.83, "beta": 99.31, "gamma": 92.28}, "sites": [["Ag", "2i", 0.2491, 0.457, 0.2173], ["C", "2i", 0.0127, 0.2518, 0.8138], ["C", "2i", 0.0401, 0.7609, 0.3658], ["C", "2i", 0.1018, 0.3466, 0.5917], ["C", "2i", 0.2136, 0.211, 0.852], ["C", "2i", 0.3053, 0.3167, 0.6408], ["C", "2i", 0.3339, 0.1217, 0.3746], ["C", "2i", 0.3494, 0.3328, 0.821], ["O", "2i", 0.0797, 0.8293, 0.8322], ["O", "2i", 0.3297, 0.7225, 0.7473], ["O", "2i", 0.3388, 0.8623, 0.0096], ["O", "2i", 0.351, 0.1519, 0.5464], ["N", "2i", 0.2284, 0.7023, 0.3961], ["N", "2i", 0.2488, 0.8049, 0.8633], ["N", "2i", 0.2614, 0.2208, 0.0258], ["H", "2i", 0.0036, 0.3835, 0.8956], ["H", "2i", 0.047, 0.894, 0.4482], ["H", "2i", 0.0863, 0.8292, 0.1571], ["H", "2i", 0.0675, 0.3262, 0.4595], ["H", "2i", 0.0897, 0.481, 0.6602], ["H", "2i", 0.1721, 0.1333, 0.0406], ["H", "2i", 0.1868, 0.0958, 0.3112], ["H", "2i", 0.2264, 0.0812, 0.7698], ["H", "2i", 0.2544, 0.7038, 0.5153], ["H", "2i", 0.331, 0.7866, 0.3927], ["H", "2i", 0.3362, 0.4636, 0.9006], ["H", "2i", 0.3945, 0.1861, 0.0445], ["H", "2i", 0.4097, 0.013, 0.3211], ["H", "2i", 0.3968, 0.4123, 0.6213], ["H", "2i", 0.3986, 0.2313, 0.356], ["H", "2i", 0.4943, 0.3065, 0.8526]], "relaxed_in": "r²SCAN+rVV10", "before_relaxation": {"source": "a measured one from the Crystallography Open Database", "space_group": "P-1", "cell": {"a": 7.362, "b": 8.792, "c": 8.893, "alpha": 111.83, "beta": 99.41, "gamma": 91.13}, "sites": [["Ag", "2i", 0.2448, 0.4573, 0.215], ["C", "2i", 0.021, 0.255, 0.812], ["C", "2i", 0.029, 0.757, 0.365], ["C", "2i", 0.108, 0.348, 0.598], ["C", "2i", 0.22, 0.216, 0.8514], ["C", "2i", 0.31, 0.315, 0.642], ["C", "2i", 0.336, 0.125, 0.3762], ["C", "2i", 0.352, 0.328, 0.822], ["O", "2i", 0.0803, 0.8214, 0.8264], ["O", "2i", 0.3301, 0.7202, 0.7441], ["O", "2i", 0.331, 0.8559, 0.0009], ["O", "2i", 0.3504, 0.155, 0.5479], ["N", "2i", 0.2166, 0.6995, 0.3946], ["N", "2i", 0.2444, 0.7964, 0.8577], ["N", "2i", 0.2618, 0.2283, 0.0268], ["H", "2i", 0.0049, 0.3674, 0.8871], ["H", "2i", 0.0298, 0.8745, 0.4418], ["H", "2i", 0.0641, 0.8229, 0.1706], ["H", "2i", 0.0791, 0.3291, 0.4795], ["H", "2i", 0.0934, 0.4656, 0.6611], ["H", "2i", 0.1824, 0.152, 0.0369], ["H", "2i", 0.206, 0.122, 0.3268], ["H", "2i", 0.2324, 0.1002, 0.7776], ["H", "2i", 0.2393, 0.6967, 0.4984], ["H", "2i", 0.304, 0.7738, 0.3912], ["H", "2i", 0.3432, 0.4426, 0.8963], ["H", "2i", 0.3796, 0.1979, 0.0458], ["H", "2i", 0.3842, 0.02, 0.3202], ["H", "2i", 0.3946, 0.3971, 0.6284], ["H", "2i", 0.4077, 0.214, 0.3643], ["H", "2i", 0.4795, 0.2994, 0.8478]]}}, "values": {"formation_energy_eV_per_atom": -0.269, "energy_above_hull_meV_per_atom": 281, "cohesive_energy_eV_per_atom": 4.15, "band_gap_eV": 3.95, "gap_is_direct": true, "least_direct_gap_eV": 3.95, "density_g_per_cm3": 2.11, "volume_Å3_per_atom": 7.96, "magnetic_order": "none", "covalent_groups_of_non_metals_per_formula_unit": {"C7H16N2O": 1, "NO3": 1}, "dimensions_of_bonding": 0, "is_polar": false, "nearest_neighbours_Å": {"N–H": 1.02, "C–H": 1.09, "O–N": 1.25, "C–O": 1.42, "Ag–N": 2.12}, "neighbours": {"Ag": "2 N at 2.12 and 2.14 Å (176° apart)", "C1, C3 and C7": "2 H at 1.09 to 1.10 Å (107 to 108° apart) and 2 C at 1.52 Å (C–C–C 110 to 113°)", "C2 and C4": "1 H at 1.10 Å, 1 N at 1.48 to 1.49 Å and 2 C at 1.52 Å", "C5": "1 H at 1.10 Å, 1 O at 1.43 Å and 2 C at 1.52 Å", "C6": "3 H (2 at 1.09 and 1 at 1.10 Å) and 1 O at 1.42 Å", "O1, O2 and O3": "1 N at 1.25 to 1.26 Å", "O4": "2 C at 1.42 and 1.43 Å (113° apart)", "N1 and N3": "2 H at 1.02 to 1.03 Å (105 to 107° apart), 1 C at 1.48 to 1.49 Å and 1 Ag at 2.12 to 2.14 Å (C–N–Ag 112 to 118°)", "N2": "3 O (2 at 1.25 and 1 at 1.26 Å)", "H1, H2, H3, H4, H5, H7, H8, H11, H13, H14, H15 and H16": "1 C at 1.09 to 1.10 Å", "H6 and H10": "1 N at 1.02 Å, facing 1 O at 2.26 to 2.27 Å (N–H···O 130 to 141°)", "H9": "1 N at 1.03 Å, facing 1 O at 1.97 Å (N–H···O 174°)", "H12": "1 N at 1.02 Å, facing 1 O at 2.08 Å (N–H···O 155°)"}, "lowest_mixture_of_other_formulas": [{"formula": "NH3·H2O", "space_group": "Pbca", "share_of_atoms": 0.565, "formation_energy_eV_per_atom": -0.675}, {"formula": "C", "share_of_atoms": 0.218}, {"formula": "(NH4)2CO3·H2O", "space_group": "Pnma", "share_of_atoms": 0.137, "formation_energy_eV_per_atom": -0.855, "structure_is_from": "OQMD"}, {"formula": "H2O", "space_group": "R-3", "share_of_atoms": 0.048, "formation_energy_eV_per_atom": -1.067, "structure_is_from": "the Materials Project"}, {"formula": "Ag", "share_of_atoms": 0.032}], "energy_above_that_mixture_meV_per_atom": 281}, "measured": ["Measured at 150 K: a = 7.362 Å, b = 8.792 Å, c = 8.893 Å, α = 111.83°, β = 99.41° and γ = 91.13° (Fielden et al., Inorganic chemistry, 2007; COD 4338957). The relaxed volume is 6.0% smaller. In the measured cell, the relaxed fractional coordinates put every atom but H within 0.09 Å of its measured place, and every H within 0.25 Å. A measured place of H is often rough, above all where it was found with X-rays, which hardly see H and put it too near the atom that it is bonded to."], "notes_on_the_results": {"notes": ["DFT reaches this structure both by itself and after a learned potential has taken the relaxation's first steps. No distortion of lower symmetry was looked for, except any that an order of spins or orbitals brings, so the crystal may be unstable against one.", "Its volume ends 6% smaller than in the measured structure from which it began. The calculation leaves out thermal and zero-point expansion.", "The strongest bonds, judged by their lengths, form separate Ag₂C₁₄O₂N₄H₃₂ and NO₃ groups, and the shortest contact between those is H–H at 1.91 Å. That joins two of one kind of part, and not parts of different kinds. Between atoms other than H it is O–N at 2.99 Å.", "No moments survive from a start with parallel spins.", "The band gap is direct, at a point near k = (0.14, 0.01, 0.2). The valence bands are as high at a point near k = (0.17, 0.38, 0.12), to within 0.01 eV. The conduction bands are as low at the zone-boundary point k = (0, 0, 0.5), to within 0.01 eV. Here k is in the reciprocal axes of the conventional cell."]}, "run_times": {"relaxation_and_ground_state": ["The learned potential PET-MAD, first guess at the structure, which DFT may not use (62 atoms): 28 s on 4 vCPUs (Intel Xeon).", "r²SCAN+rVV10 single point, 2 runs (62 atoms, spin-polarised): 13 s (18 k-points) and 17 s (24 k-points) on 16 vCPUs (AMD EPYC).", "r²SCAN+rVV10 relaxation, 4 runs (62 atoms): from 15 s (18 k-points, 6 steps) to 39 s (24 k-points, 12 steps) on 16 vCPUs (AMD EPYC), summing to 1.8 min.", "r²SCAN+rVV10 single point with band energies, 3 runs (62 atoms, 24 k-points): from 11 s (bands at 15 k-points) to 28 s (bands at 93 k-points) on 16 vCPUs (AMD EPYC), summing to 56 s.", "Together these used 53 vCPU-minutes."]}}